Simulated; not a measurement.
{"formula": "Cu2MnAl", "space_group": "Fm-3m", "property": "magnetocrystalline anisotropy and orbital moments", "method": {"name": "r²SCAN with spin–orbit coupling, by second variation with a local stand-in for r²SCAN's exchange–correlation kernel in the spins' response", "program": "dft", "known_error": "We haven't tested its orbital moments against measurements."}, "notes": ["Orbital moments are means over a site's atoms, within atomic spheres, in second variation, and positive where parallel to the atom's spin.", "The finest k-mesh has 729 points, with 42 empty bands and a smearing of 0.1 eV.", "The remaining notes are on the crystal's structure and ground state.", "r²SCAN can give a metal moments that are too large, or that the real one lacks, and can choose the wrong order."], "structure": {"cell": {"a": 5.907}, "sites": [["Cu", "8c", 0.25, 0.25, 0.25], ["Mn", "4a", 0, 0, 0], ["Al", "4b", 0.5, 0.5, 0.5]], "relaxed_in": "r²SCAN", "starting_structure": "a measured one from the Crystallography Open Database"}, "values": {"anisotropy_constant_MJ_per_m3": null, "spin_magnetisation_T": 0.85, "orbital_moments_μB": {"spins along a": {"Cu": 0.004}}}, "measured": ["Measured: saturation magnetisation 0.912 T (0 K).", "Measured: saturation magnetisation 0.912 T (low temperature, T to 0 K)."], "ground_state": {"method": "r²SCAN", "program": "dft", "energy_above_hull_meV_per_atom": 0, "magnetic_order": "ferromagnetic"}, "notes_on_the_results": {"notes": ["Spin–orbit coupling is added to the collinear state by second variation. In r²SCAN the spin moments within atomic spheres are Cu 0.03, Mn 3.73, Al −0.07 μB.", "The crystal and its order are cubic, so to second order in the coupling no direction is favoured. The fourth-order constant that is left isn't calculated. In a metal it is usually some hundredths of a MJ/m³, but can be much more where an atom has a large orbital moment."]}, "run_times": {"this_property": ["r²SCAN single point with force-theorem magnetic anisotropy (4 atoms, 9×9×9 k-mesh, spin-polarised): 17 s on 4 vCPUs (Intel Xeon)."]}}